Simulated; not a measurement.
{"formula": "AuGe3Te4", "space_group": "Imm2", "property": "plasma frequency and Fermi velocity", "method": {"name": "r²SCAN+rVV10", "program": "The DFT code and BoltzTraP2 26.3.1", "known_error": "In our tests on 28 metals, its plasma frequencies missed the measured ones by 13% in the median and were mostly too high, most of all in the magnets Fe and FeSn, at 1.7 and 2.6 times the measured."}, "notes": ["BoltzTraP2 interpolated the bands from 438 irreducible k-points. The sums over the Fermi surface are at 300 K, without spin–orbit coupling. The plasma frequency is Drude's, unscreened. All electrons are taken to have one mean free path λ, which isn't calculated. Correlations that make electrons heavier are left out."], "values": {"plasma_frequency_eV": 4.58, "rms_fermi_velocity_1e5_m_per_s": 8.2, "resistivity_times_mean_free_path_1e-16_ohm_m2": 20.2, "lowest_plasma_frequency_eV": 3.4, "highest_plasma_frequency_eV": 6.12, "resistivity_times_mean_free_path_along_best_axis_1e-16_ohm_m2": 12.3, "resistivity_times_mean_free_path_along_worst_axis_1e-16_ohm_m2": 32.5}, "structure": {"cell": {"a": 5.839, "b": 11.759, "c": 5.867}, "sites": [["Au", "2a", 0, 0, 0], ["Ge", "2b", 0, 0.5, 0.0098], ["Ge", "4d", 0, 0.25, 0.513], ["Te", "2a", 0, 0, 0.4959], ["Te", "2b", 0, 0.5, 0.489], ["Te", "4d", 0, 0.2499, 0.9872]], "relaxed_in": "r²SCAN+rVV10", "starting_structure": "a calculated one from the Alexandria database"}, "ground_state": {"method": "r²SCAN+rVV10", "program": "dft", "energy_above_hull_meV_per_atom": 59, "magnetic_order": "none"}, "notes_on_the_results": {"notes": ["The plasma frequency is 6.12 eV along b, 3.74 along a and 3.40 along c, with a root mean square of 4.58. On their own k-mesh, these sums have 0.30 states per eV and atom at the Fermi level.", "The resistivity times λ is 12.3 × 10⁻¹⁶ Ω m² along b, 27.1 along a and 32.5 along c, with a harmonic mean of 20.2."]}, "run_times": {"this_property": ["r²SCAN+rVV10 single point with band energies, 5 runs (8 atoms, 245 k-points): from 10 s (bands at 66 k-points) to 52 s (bands at 438 k-points) on 16 vCPUs (Intel Xeon), summing to 2.2 min.", "BoltzTraP2, band interpolation and Boltzmann transport, 3 runs (8 atoms): from 7 s (4 bands, 66 irreducible k-points) to 9 s (5 bands, 438 irreducible k-points) on 4 vCPUs (Intel Xeon), summing to 25 s.", "Together these used 37 vCPU-minutes."]}}